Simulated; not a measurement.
{"formula": "CrTiAsO6", "space_group": "P-31c", "property": "magnetic ground state among collinear orders", "method": {"name": "r²SCAN+U (U = 1 eV on Cr and 1.4 eV on Ti)", "program": "dft", "known_error": "On oxides and halides with a U in our tests, it told rightly whether a magnet has a net moment or is an antiferromagnet in 158 of 184, missed measured ordered moments by 0.3 μB on average, and gave an order to 10 of 11 that really have none. Its competing phases and elements may have used any of our builds. Put on one zero, their energies agreed within 0.13 meV per atom in nine of ten, but about one magnetic run in fifty ended in another state."}, "notes": ["The moments are spins alone, and a site's is that within a sphere whose radius is about 0.4 of its atom's shortest bond.", "In our tests on oxides, the gap in r²SCAN with a U missed measured ones by 0.5 eV on average, and was about as often too wide as too narrow."], "caution": "Some of these results are doubtful; see the notes after them.", "values": {"magnetic_order": "antiferromagnetic", "kind_of_order_is_decided_in_this_method": true, "net_moment_μB_per_formula_unit": 0.0, "site_moments_μB": {"Cr": [2.49, -2.49]}, "list_of_orders": [{"order": "the ground state's order (spins opposed in all of the Cr–Cr pairs at 4.28 Å and 2/3 at 4.88 Å)", "energy_meV_per_magnetic_atom": -5.6}, {"order": "spins opposed in half of the Cr–Cr pairs at 4.28 Å and 2/3 at 4.88 Å", "energy_meV_per_magnetic_atom": -3.5}, {"order": "spins opposed in all of the Cr–Cr pairs at 4.28 Å and none at 4.88 Å", "energy_meV_per_magnetic_atom": -3.5}, {"order": "spins opposed in half of the Cr–Cr pairs at 4.28 Å and none at 4.88 Å", "energy_meV_per_magnetic_atom": -1.7}, {"order": "parallel spins", "energy_meV_per_magnetic_atom": 0}]}, "structure": {"cell": {"a": 4.88, "c": 8.569}, "sites": [["Cr", "2b", 0, 0, 0], ["Ti", "2c", "1/3", "2/3", 0.25], ["As", "2d", "2/3", "1/3", 0.25], ["O", "12i", 0.0183, 0.3558, 0.6316]], "relaxed_in": "r²SCAN+U (U = 1 eV on Cr and 1.4 eV on Ti)", "starting_structure": "a calculated one from the Alexandria database"}, "ground_state": {"method": "r²SCAN+U", "program": "dft", "energy_above_hull_meV_per_atom": 84}, "notes_on_the_results": {"notes": ["By their coarse meshes of k-points, the list's energies can be several meV off.", "Spins are opposed in all of the Cr–Cr pairs at 4.28 Å and in 2/3 at 4.88 Å. The spins form alternating (102) layers, 3.0 Å apart.", "This is the lowest state found from eight collinear starts. The list's distances and energies, per Cr, are from rougher runs with fewer k-points, on the structure relaxed from parallel spins. With the full k-points, and relaxed only where that promised a gain, this state lies 5.6 meV per Cr below parallel spins. Relaxing this order promised next to no gain, so its structure is the one to which the parallel start relaxed. The list leaves out further states, from −1.1 up."]}}